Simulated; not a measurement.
{"formula": "CsLiCrO4", "space_group": "P2_1/c", "property": "spin–orbit splittings at the band edges", "method": {"name": "r²SCAN with spin–orbit coupling", "program": "dft", "known_error": "In our tests on 11 semiconductors with no atom heavier than tellurium, r²SCAN's split-off energies were typically 5% under the measured ones (in Carrier and Wei, arXiv:cond-mat/0403409), while its gaps are usually too narrow, and its spin splittings have had only one test against measurement (Sakano et al., arXiv:1205.3005)."}, "notes": ["The bands, and so the gap, were made self-consistent with spin–orbit coupling, with no atom moved.", "The crystal has an inversion, which with time reversal keeps every level twofold, so no band's spins are split.", "Coordinates of k are in the reciprocal axes of the conventional cell.", "The remaining notes are on the crystal's structure and ground state.", "In a chromate or an alkali metal's vanadate, the gap in r²SCAN can be too wide, as four were by 15 to 23% in our tests."], "values": {"r²SCAN_gap_without_the_coupling_eV": 3.35, "r²SCAN_gap_with_the_coupling_eV": 3.35, "valence_top_at": "zone-boundary point k = (0.5, 0, −1)", "conduction_bottom_at": "near k = (0.17, 0, −0.17)", "valence_spin_splitting_meV": 0, "valence_spin_splitting_coefficient_α_eV_Å": 0, "conduction_spin_splitting_meV": 0, "conduction_spin_splitting_coefficient_α_eV_Å": 0}, "structure": {"cell": {"a": 5.593, "b": 9.068, "c": 11.186, "beta": 120.21}, "sites": [["Cs", "4e", 0.0466, -0.0015, 0.274], ["Li", "4e", 0.3518, 0.1865, 0.0909], ["Cr", "4e", 0.3153, 0.7062, 0.5722], ["O", "4e", 0.0058, 0.7438, 0.949], ["O", "4e", 0.3334, 0.5264, 0.5793], ["O", "4e", 0.3699, 0.7293, 0.221], ["O", "4e", 0.4531, 0.2286, 0.4632]], "relaxed_in": "r²SCAN", "starting_structure": "a calculated one from the Materials Project"}, "ground_state": {"method": "r²SCAN", "program": "dft", "energy_above_hull_meV_per_atom": 0, "magnetic_order": "none"}, "notes_on_the_results": {"notes": ["Without the coupling, neither edge is a threefold level that lies clear of the other bands, so no split-off energy is given."]}, "run_times": {"this_property": ["r²SCAN+SOC single point with band energies (28 atoms, 24 k-points, with a search for the band edges over many further k-points): 26 s on 16 vCPUs (AMD EPYC)."]}}